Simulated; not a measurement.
{"formula": "GdCoIn5", "space_group": "P4/mmm", "property": "electric field gradients and quadrupole couplings", "method": {"name": "r²SCAN", "program": "dft", "known_error": "In our tests on 74 crystals, none a known magnet or with a U, 83 quadrupole couplings lay typically 10% from the measured ones, but small ones can be far off, and in four salts with nearly degenerate d orbitals Fe's Mössbauer splittings were mostly 1.6 to 3 times too large."}, "notes": ["The gradients are for atoms at rest. Vzz is the tensor's principal value of largest size. A coupling is the size of eQVzz/h, for the isotope's tabulated quadrupole moment Q (Stone, IAEA, INDC(NDS)-0833, 2021). A site's number counts its element's sites in the structure's order.", "Spin–orbit coupling is left out, which can move the gradients at and beside Gd and In. In our tests it moved some heavy elements' by next to nothing, and Bi's in Bi₂Se₃ by over half.", "The gradient at Gd is less sure than the known error says: in our tests on three metals, Gd's was 0.4 to 1.6 times the measured one.", "The gradients are those of the magnetic state, whose order, uneven filling of the orbitals or slight distortion can give a site a gradient or an asymmetry that the structure's symmetry forbids. Where it makes a site's atoms differ, the largest is given. An NQR line leaves out the hyperfine field of that order, which would split it.", "The remaining notes are on the crystal's structure and ground state.", "r²SCAN puts the magnetic metals Cr, Fe and Co too low in energy beside many of their compounds, so one that has been made can seem unstable, most of all where that element is among its competing phases.", "r²SCAN can choose the wrong magnetic order in a metal."], "caution": "Some of these results are doubtful; see the notes after them.", "structure": {"cell": {"a": 4.556, "c": 7.48}, "sites": [["Gd", "1a", 0, 0, 0], ["Co", "1b", 0, 0, 0.5], ["In", "1c", 0.5, 0.5, 0], ["In", "4i", 0, 0.5, 0.3084]], "relaxed_in": "r²SCAN", "starting_structure": "a calculated one from the Open Quantum Materials Database"}, "values": {"sites": {"Gd": {"Vzz_1e21_V_per_m2": 0.81, "asymmetry": 0.68, "isotope": "155Gd", "quadrupole_coupling_size_MHz": 25.0, "highest_NQR_line_MHz": 13.4}, "Co": {"Vzz_1e21_V_per_m2": -0.65, "asymmetry": 0.65, "isotope": "59Co", "quadrupole_coupling_size_MHz": 6.6, "highest_NQR_line_MHz": 1.35}, "In1": {"Vzz_1e21_V_per_m2": 10.2, "asymmetry": 0.1, "Vzz_axis": "along c", "isotope": "115In", "quadrupole_coupling_size_MHz": 189, "highest_NQR_line_MHz": 31.6}, "In2": {"Vzz_1e21_V_per_m2": 19.4, "asymmetry": 0.45, "Vzz_axis": "at right angles to c", "isotope": "115In", "quadrupole_coupling_size_MHz": 362, "highest_NQR_line_MHz": 59.3}}}, "ground_state": {"method": "r²SCAN", "program": "dft", "energy_above_hull_meV_per_atom": 2, "magnetic_order": "antiferromagnetic"}, "notes_on_the_results": {"notes": ["By Löwdin's projections, In1's p orbital along the axis of Vzz holds 0.61 electrons, and the two across it 0.73 each on average; In2's p orbital along the axis of Vzz holds 0.53 electrons, and the two across it 0.76 each on average. These counts move charge from anions to cations, so they compare only between sites with like neighbours, and to about 0.03 electron. In our tests such counts followed large changes of a gradient, but not always those of about 10%.", "At Gd and Co, a coarser mesh of k-points may change the gradient by up to a quarter, or by 0.04 × 10²¹ V/m² where it is small."]}, "run_times": {"this_property": ["r²SCAN single point with electric field gradients, 2 runs (14 atoms, spin-polarised): 43 s (280 k-points) and 69 s (600 k-points) on 16 vCPUs (AMD EPYC).", "r²SCAN single point (14 atoms, 288 k-points, spin-polarised): 59 s on 16 vCPUs (AMD EPYC).", "Together these used 46 vCPU-minutes."]}}